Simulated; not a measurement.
{"formula": "Hf3Ni4Ge4", "space_group": "Immm", "property": "plasma frequency and Fermi velocity", "method": {"name": "r²SCAN", "program": "The DFT code and BoltzTraP2 26.3.1", "known_error": "In our tests on 28 metals, its plasma frequencies missed the measured ones by 13% in the median and were mostly too high, most of all in the magnets Fe and FeSn, at 1.7 and 2.6 times the measured."}, "notes": ["BoltzTraP2 interpolated the bands from 520 irreducible k-points. The sums over the Fermi surface are at 300 K, without spin–orbit coupling. The plasma frequency is Drude's, unscreened. All electrons are taken to have one mean free path λ, which isn't calculated. Correlations that make electrons heavier are left out."], "values": {"plasma_frequency_eV": 2.18, "rms_fermi_velocity_1e5_m_per_s": 2.81, "resistivity_times_mean_free_path_1e-16_ohm_m2": 38.0, "lowest_plasma_frequency_eV": 1.32, "highest_plasma_frequency_eV": 2.78, "resistivity_times_mean_free_path_along_best_axis_1e-16_ohm_m2": 27.6, "resistivity_times_mean_free_path_along_worst_axis_1e-16_ohm_m2": 57.1}, "structure": {"cell": {"a": 3.89, "b": 6.471, "c": 12.825}, "sites": [["Hf", "2a", 0, 0, 0], ["Hf", "4j", 0.5, 0, 0.3718], ["Ni", "8l", 0, 0.3001, 0.3228], ["Ge", "4h", 0, 0.2001, 0.5], ["Ge", "4i", 0, 0, 0.2132]], "relaxed_in": "r²SCAN", "starting_structure": "a calculated one from the Materials Project"}, "ground_state": {"method": "r²SCAN", "program": "dft", "energy_above_hull_meV_per_atom": 17, "magnetic_order": "none"}, "notes_on_the_results": {"notes": ["The plasma frequency is 2.78 eV along a, 2.18 along b and 1.32 along c, with a root mean square of 2.18.", "The resistivity times λ is 27.6 × 10⁻¹⁶ Ω m² along a, 39.8 along b and 57.1 along c, with a harmonic mean of 38.0."]}, "run_times": {"this_property": ["r²SCAN single point with band energies, 5 runs (11 atoms, 288 k-points): from 10 s (bands at 77 k-points) to 21 s (bands at 520 k-points) on 16 vCPUs, summing to 80 s.", "BoltzTraP2, band interpolation and Boltzmann transport, 3 runs (11 atoms): from 3 s (5 bands, 77 irreducible k-points) to 5 s (6 bands, 520 irreducible k-points) on 4 vCPUs (AMD EPYC), summing to 12 s.", "Together these used 22 vCPU-minutes."]}}